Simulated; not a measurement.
{"formula": "CaY2In", "space_group": "P4/mmm", "property": "orbital make-up of the electronic states", "method": {"name": "r²SCAN, with Löwdin's projections of the states", "program": "our DFT code", "known_error": "In our tests on 61 crystals, our DFT code and VASP agreed within 0.05 eV on a centre and 1 point on a share nine times in ten, but another choice of orbitals often changes a share by 10 to 60% of itself, and typically moves a centre by 0.1 eV, or by 0.3 for an early metal's d and 0.7 for a metal's p."}, "notes": ["Our DFT code projects the states on free atoms' orbitals, made orthogonal by Löwdin's method, and our own script averages over energy, so counts and shares are approximate.", "A shell's centre is the mean energy of the middle 80% of its filled states, over all its element's atoms, and its marks are the means around their 10% and 90% points. Its count includes its share of the bonds, so a formally empty shell has one too.", "Energies are from the Fermi level, and states are counted down to −17 eV. A shell may have gaps between its marks, so its centre is a mean and needn't be a level. Weight in a distant band can pull a mark far out, and the centre too.", "Densities of states are of both spins, and are converged to about 5%, except beside narrow peaks and in dips. Those at the Fermi level are averaged over about 0.1 eV, so beside a steep edge they take in its tail.", "The rest of the states lies in shells that aren't named, such as most elements' outer s, or in no orbital, as between the atoms. Most metals' empty p shells aren't projected on, so their neighbours' counts and shares take in part of that weight.", "The empty d shell of Ca is projected on for the shares, and not for the counts.", "The d shells of Ca and Y are wide enough to take in part of the neighbours' states, so their weight in the filled states and at the Fermi level can be too high.", "These states are calculated without spin–orbit coupling, which would split In 5p."], "caution": "The crystal's structure or ground state is in some doubt; see the notes after the results.", "values": {"filled_shells": {"Y 4d": {"electrons_per_atom": 2.1, "centre_eV": -1.18, "lower_mark_eV": -3.5, "upper_mark_eV": -0.3}, "In 5s": {"electrons_per_atom": 1.3, "centre_eV": -5.53, "lower_mark_eV": -6.2, "upper_mark_eV": -3.9}, "In 5p": {"electrons_per_atom": 2.9, "centre_eV": -1.52, "lower_mark_eV": -2.9, "upper_mark_eV": -0.6}}, "states_at_the_fermi_level_per_eV_per_atom": 0.58, "mean_states_per_eV_per_atom_in_ranges_from_the_fermi_level": {"−1.5 to 0 eV": 0.92, "−0.3 to 0 eV": 0.58, "0 to 0.3 eV": 0.68, "0 to 1.5 eV": 1.05}, "shares_at_the_fermi_level_percent": {"Y 4d": 70, "Ca 3d": 10, "In 5p": 9, "the rest": 11}, "states_at_the_fermi_level_per_eV_per_atom_of_its_element": {"Ca 3d": 0.23, "Y 4d": 0.81, "In 5s": 0.004, "In 5p": 0.21}}, "structure": {"cell": {"a": 4.979, "c": 4.796}, "sites": [["Ca", "1a", 0, 0, 0], ["Y", "2e", 0, 0.5, 0.5], ["In", "1c", 0.5, 0.5, 0]], "relaxed_in": "r²SCAN", "starting_structure": "a calculated one from the Alexandria database"}, "ground_state": {"method": "r²SCAN", "program": "our DFT code", "energy_above_hull_meV_per_atom": 90, "magnetic_order": "antiferromagnetic", "kind_of_order_is_decided_in_this_method": false}, "notes_on_the_results": {"notes": ["Within 1.5 eV of the Fermi level the density of states, per eV and atom and averaged over about 0.1 eV, is highest (2.14) at −0.90 eV. It stays above half of that from −1.18 to −0.68 eV. Within 1.5 eV of the Fermi level it is lowest (0.38) at −0.45 eV.", "The remaining notes are on the crystal's structure and ground state.", "The magnetic order is undecided, since the lowest states are too close to rank with confidence. DFT often gives a metal weak moments that the real one lacks, so this one's may not be real."]}, "run_times": {"this_property": ["Our DFT code, r²SCAN single point with density of states, 2 runs (8 atoms, 196 k-points, 1,183-point k-mesh for the density of states, spin-polarised): 17 to 22 s each on 16 vCPUs.", "Of these, the runs added for the analysis of the shells (methods run: r²SCAN) used 5.9 vCPU-minutes.", "Of these, the runs added for the analysis of the Fermi level (methods run: r²SCAN) used 4.5 vCPU-minutes.", "A calculation may also rest on runs that weren't added for it."]}}